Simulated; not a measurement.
{"formula": "Ba2Ni3O8", "space_group": "C2/m", "property": "quasiparticle band gap", "method": {"name": "G₀W₀ from r²SCAN with the DFT code's correction for the incomplete basis, without phonons or spin–orbit coupling, but for the values that name the coupling", "program": "The DFT code, with the basis correction from", "known_error": "In our tests on 9 compounds of Fe, Co or Ni, G₀W₀ from r²SCAN with the basis correction and the self-energy's diagonal alone missed 9 measured band gaps by 0.3 eV on average (by 35% in the median) and by 0.4 at worst, and was too wide in 8 and too narrow in 1. Spin–orbit coupling was included in 7 of those tests."}, "notes": ["If the gap lies between d levels of Ni, it is among the least sure in GW, and can change by over 0.5 eV with the functional that GW starts from.", "For the gap with spin–orbit coupling, each band edge is moved as the coupling moves it in r²SCAN.", "Coordinates of k are in the reciprocal axes of the conventional cell."], "structure": {"cell": {"a": 12.28, "b": 5.832, "c": 5.016, "beta": 108.85}, "sites": [["Ba", "4i", 0.2802, 0, 0.8191], ["Ni", "2a", 0, 0, 0], ["Ni", "4h", 0, 0.2501, 0.5], ["O", "4i", 0.0833, 0, 0.3925], ["O", "4i", 0.4099, 0, 0.5285], ["O", "8j", 0.0841, 0.2208, 0.8802]], "relaxed_in": "r²SCAN+U (U = 2.4 eV on Ni)", "starting_structure": "a guess, made by putting other elements into a known structure and scaling its cell"}, "values": {"band_gap_eV": 1.55, "gap_type": "indirect", "valence_top_at": "zone-boundary point k = (1, 0, 0)", "conduction_bottom_at": "zone-boundary point k = (0.5, 0.5, −0.5)", "least_direct_gap_eV": 1.74, "least_direct_gap_at": "near k = (0, 0.43, 0.5)", "numerical_error_eV": 0.25, "quasiparticle_weight_at_valence_top": 0.65, "quasiparticle_weight_at_conduction_bottom": 0.66, "gap_between_the_same_states_in_r²SCAN_eV": 0.86, "gap_between_the_same_states_with_bare_exchange_eV": 11.6, "band_gap_with_spin_orbit_eV": 1.55, "least_direct_gap_with_spin_orbit_eV": 1.74}, "ground_state": {"method": "r²SCAN+U", "program": "dft", "energy_above_hull_meV_per_atom": 184, "band_gap_eV": 0.96, "magnetic_order": "none"}, "notes_on_the_results": {"notes": ["G₀W₀ starts from r²SCAN without the U, whose gap on this structure is 0.86 eV.", "On 64 k-points, with the screening and the empty bands cut off at 100 eV, G₀W₀'s gap is an unconverged 1.78 eV between the final edge states. Extrapolating the mesh, from 30 and 64 points, changes that by 0.00 eV. The DFT code's own correction for the incomplete basis, taken from two further runs on that finer mesh, one without it and one with it and with the program's own choice of bands and screening cutoff, changes it by −0.22 eV. The numerical error is about ±0.25 eV, mostly from the basis. The basis's share of that error isn't measured for this crystal, but is taken as 40% of the correction, and at least 0.25 eV.", "The compact d levels of Ni converge very slowly with the basis in GW, so where they form a band edge, the gap rests on the DFT code's correction for that basis, and may be off by a few tenths of an eV.", "Spin–orbit coupling changes r²SCAN's gap by under 0.02 eV.", "As is usual, this G₀W₀ takes only the self-energy's diagonal, and linearises the quasiparticle equation. The weights Z are from the runs without the basis correction.", "The DFT code gives the quasiparticle levels and their correction for the basis, and our own scripts extrapolate them in k-points and interpolate them onto a denser mesh of k-points."]}, "run_times": {"this_property": ["G₀W₀@r²SCAN quasiparticle energies with their ground state (13 atoms, 30 k-points, 447 bands, 100 eV screening cutoff): 28 s on 4 vCPUs (AMD EPYC).", "G₀W₀@r²SCAN quasiparticle energies with their ground state (13 atoms, 64 k-points, 447 bands, 100 eV screening cutoff): 24 s on 16 vCPUs (AMD EPYC).", "r²SCAN+U single point with band energies (13 atoms, 240 k-points, bands at 25 k-points): 8 s on 16 vCPUs (AMD EPYC).", "r²SCAN+U single point with band energies (13 atoms, 240 k-points, bands at 4 k-points): 12 s on 4 vCPUs (AMD EPYC).", "G₀W₀@r²SCAN quasiparticle energies without the basis correction, with their ground state (13 atoms, 64 k-points, 447 bands, 100 eV screening cutoff): 29 s on 16 vCPUs (Intel Xeon).", "G₀W₀@r²SCAN quasiparticle energies with the basis correction, with their ground state (13 atoms, 64 k-points, 303 bands, 100 eV screening cutoff): 29 s on 16 vCPUs (Intel Xeon).", "r²SCAN single point, 2 runs (13 atoms): 9 s (60 k-points) and 16 s (240 k-points) on 4 vCPUs (AMD EPYC).", "r²SCAN single point with band energies (13 atoms, 144 k-points, bands at 190 k-points): 15 s on 16 vCPUs (AMD EPYC).", "r²SCAN single point with band energies (13 atoms, 144 k-points, bands at 26 k-points): 13 s on 4 vCPUs (AMD EPYC).", "r²SCAN+SOC single point with band energies (13 atoms, 84 k-points, with a search for the band edges over many further k-points): 17 s on 16 vCPUs (AMD EPYC).", "r²SCAN single point with band energies (13 atoms, 144 k-points, bands at 4 k-points): 12 s on 4 vCPUs (AMD EPYC).", "Together these used 39 vCPU-minutes."]}}